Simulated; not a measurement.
{"formula": "SrV(BO3)2", "space_group": "P-1", "property": "a calculation that gave no result", "of": {"calculation": "magnetocrystalline anisotropy", "settings": {"functional": "r2SCAN", "self-consistent": false}}, "method": {"name": "magnetocrystalline anisotropy, for the crystal as relaxed in r²SCAN+U (U = 1 eV on V)", "program": "dft"}, "notes": ["The remaining notes are on the crystal's structure and ground state.", "r²SCAN+U can choose the wrong magnetic order, or give one to a crystal that really has none.", "A U can give moments to a compound with one d electron that really has none, as it does the metal SrVO₃, and VO₂, whose ions really pair."], "structure": {"cell": {"a": 4.848, "b": 4.849, "c": 6.019, "alpha": 90, "beta": 112.95, "gamma": 118.79}, "sites": [["Sr", "1a", 0, 0, 0], ["V", "1g", 0, 0.5, 0.5], ["B", "2i", 0.4682, 0.2296, 0.6992], ["O", "2i", 0.218, 0.5242, 0.2837], ["O", "2i", 0.2242, 0.3028, 0.6992], ["O", "2i", 0.408, 0.9274, 0.7133]], "relaxed_in": "r²SCAN+U (U = 1 eV on V)", "starting_structure": "a calculated one from the Alexandria database"}, "ground_state": {"method": "r²SCAN+U", "program": "dft", "energy_above_hull_meV_per_atom": 47, "magnetic_order": "antiferromagnetic"}, "notes_on_the_results": {"notes": ["The anisotropy is not settled, since second variation couldn't be solved, and self-consistent runs alone aren't made for an order of so low a symmetry. The finest k-mesh has 90 points, with a smearing of 0.05 eV."]}, "run_times": {"this_calculation": ["r²SCAN single point with force-theorem magnetic anisotropy, stopped by an error (20 atoms, 48 k-points, spin-polarised): 35 s on 16 vCPUs (AMD EPYC).", "r²SCAN single point, 2 runs (20 atoms, spin-polarised): 19 s (48 k-points) and 47 s (90 k-points) on 16 vCPUs (AMD EPYC).", "pymatgen, Ewald sums of magnetic dipoles: 1 s on 4 vCPUs (AMD EPYC).", "Together these used 27 vCPU-minutes."]}}